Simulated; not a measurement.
{"property": "XPS core-level shifts at a defect", "host": "silicon", "formula": "Si", "space_group": "Fd-3m", "defect": "In on a site of Si next to an interstitial H", "symbol": "In_Si–H_i(0)", "charge": 0, "series": ["Core-level shifts of In in silicon", "Core-level shifts of the host's atoms around a guest on a site of Si next to an interstitial H in silicon"], "method": "Every value is calculated by DFT, and not measured, in the plane-wave PAW program VASP 6.6.1. The cell has 216 sites, on a lattice from r²SCAN in our DFT code, with one mean-value k-point, a cutoff of 320 eV and the PAW files H, In_d and Si_GW. The start is the lowest state of this charge in an earlier search of many sites, shapes and spins, in r²SCAN and HSE06. Its relaxation is in the meta-GGA r²SCAN, as a closed shell. That state's bonds, charges and core levels are used to choose at most three atoms, within 5.5 Å of the defect. On that structure, r²SCAN, the screened hybrid HSE06 and the GGA PBEsol give each one's binding energy as the difference of two total energies (ΔSCF), without and with a whole core hole. Its electron leaves the cell, the valence electrons relax, and the atoms and the other core electrons are held. The hole has no spin, and there is no spin–orbit coupling. Such an energy holds a constant of the PAW file, so only its shift is given, from a reference in the same supercell. Our own code aligns each cell with the perfect one by its far atoms' core levels, and takes out the potential of a charged defect's images, as Kumagai and Oba's point charges (Phys. Rev. B 89, 195205) in the crystal's calculated static permittivity. The warm-ups start from neutral atoms' density, which in a charged cell draws a harmless warning from VASP's mixer (BRMIX).", "definitions": "A positive shift is to a higher binding energy. It's that between two peaks of one sample, with one Fermi level, in the limit of few defects. A defect that moves the Fermi level also moves all the peaks together, which isn't counted. A charged defect's own potential is counted, with no screening by free carriers or by a nearby defect of the other sign. The initial-state part is from the Kohn–Sham core level in the ground state, and the screening part is the rest, which is negative where the electrons screen the hole better than at the reference. The final state is the one that an SCF with a closed shell reached, and there are no satellites, widths or intensities. Few atoms lie beside a dilute defect, so a shift doesn't show that its peak could be seen. A small v is a vacancy.", "lab_check": "This method missed its lab check, whose mark was a mean miss of 25%. On 36 shifts of a host's atom with one or two known bonds changed, r²SCAN's mean miss was 0.63 eV, or 56% of the measured shifts' mean size (59% in HSE06 and 52% in PBEsol). Of the 34 that were measured at 0.3 eV or more, it gave 33 the right sign and 1 almost no shift, but it gave the smaller shift of Si–H in silicon the wrong sign. All are lines of O, C, Si, Ge or As, so no metal's line was checked, and none was measured at a lone defect in a bulk crystal. They are of the same bond at a surface, at an interface or in a film, where its strain, screening and charge differ. Our shift was too large in 13 of the 14 where our defect was charged (mostly O–H), and too small in 15 of the 22 where it was neutral. On 6 shifts between two forms of a guest, mostly in heavily doped or implanted samples, r²SCAN's mean miss was 2.55 eV (89%), with every sign right. Most of that miss is from two shifts in SiO₂ between forms of opposite charge, which it made about 2.5 times too large.", "known_error": "In our tests in r²SCAN, a cell about twice as large moved 35 shifts at 16 charged defects by a mean 0.02 eV (1.5% of their mean size) and at most 0.08, and 12 shifts at 6 neutral ones by a mean 0.04 eV (6%) and at most 0.15, at a deep defect in silicon. A cutoff of 600 eV with harder PAW files for the light elements moved 20 shifts by a mean 0.01 eV (0.7%). Like atoms' core levels in the perfect cells differ by up to 0.04 eV, and mostly by under 0.01, so a shift of under 0.1 eV means little. Searching 61 defects again, with three times the random moves, found a lower state at 7 of their 183 stable charges (4%).", "notes": ["H has no core level.", "With one k-point, atoms that should be alike beside a deep defect in silicon can differ in their places and shifts, and the most shifted of them is the one given. ", "In our tests on a few gas molecules, the frozen core of this PAW file for Si made Si 2p shifts about 10% larger than all-electron ΔSCF's in PySCF with bonds to F or Cl, and about 20% with bonds to O."], "lines": [{"line": "In 3d", "atom": "In1", "which": "the defect's own In", "neighbours_in_r²SCAN": "1 H at 1.88 Å and 3 Si at 2.48 to 2.51 Å", "against": "the line of In_Si(-1) in the same crystal", "shift_eV": {"r²SCAN": 0.97, "HSE06": 0.99, "PBEsol": 0.87}, "agreement_between_methods": "The three methods agree on the sign. They span 0.12 eV, or 13% of their mean size.", "parts_in_r²SCAN_eV": {"initial_state": 0.85, "screening": 0.12}, "alignment_and_images_included_in_r²SCAN_eV": 0.22, "reference_sites_in_r²SCAN": [{"neighbours": "4 Si at 2.52 Å"}]}, {"line": "Si 2p", "atom": "Si6", "which": "the Si whose bonds the defect changes most, or one of several such, which is on or near a site of its own, 2.5 Å from the nearest part of the defect", "neighbours_in_r²SCAN": "3 Si at 2.33 Å and 1 In at 2.51 Å", "against": "the line of Si in the perfect crystal", "shift_eV": {"r²SCAN": -0.46, "HSE06": -0.47, "PBEsol": -0.4}, "agreement_between_methods": "The three methods agree on the sign. They span 0.07 eV, or 16% of their mean size.", "parts_in_r²SCAN_eV": {"initial_state": -0.39, "screening": -0.07}, "alignment_and_images_included_in_r²SCAN_eV": 0.03, "reference_sites_in_r²SCAN": [{"neighbours": "4 Si at 2.36 Å"}]}, {"line": "Si 2p", "atom": "Si3", "which": "of the Si at and around the defect, the one with the largest positive initial-state shift, which is on or near a site of its own, 1.5 Å from the nearest part of the defect", "neighbours_in_r²SCAN": "1 H at 1.49 Å and 3 Si at 2.33 to 2.34 Å", "against": "the line of Si in the perfect crystal", "shift_eV": {"r²SCAN": 0.27, "HSE06": 0.28, "PBEsol": 0.21}, "agreement_between_methods": "The three methods agree on the sign. They span 0.07 eV, or 28% of their mean size.", "parts_in_r²SCAN_eV": {"initial_state": 0.19, "screening": 0.08}, "alignment_and_images_included_in_r²SCAN_eV": 0.03, "reference_sites_in_r²SCAN": [{"neighbours": "4 Si at 2.36 Å"}]}], "structure_in_r²SCAN": {"shape": "One In lies 0.51 Å from a 4-fold site of Si, with 1 H at 1.88 Å and 3 Si at 2.48 to 2.51 Å. One H lies between the sites, with 1 Si at 1.49 Å. Those two atoms are 1.88 Å apart.", "largest_force_eV_per_Å": 0.01, "triplet_above_the_closed_shell_at_this_structure_and_k_point_eV": 1.06, "nearest_and_most_shifted_atoms": {"columns": "atom, x, y and z (Å from the defect's middle), and initial-state shift (eV; In 3d and Si 2p) from its own site in the perfect crystal, or for one of the defect's own atoms from its reference", "rows": ["In1 -0.727 0.396 0.446 +0.85", "H2 0.727 -0.396 -0.446 –", "Si3 1.219 -1.433 -1.404 +0.19", "Si4 -1.907 -1.406 1.675 -0.35", "Si5 -1.904 1.633 -1.358 -0.37", "Si6 1.080 1.632 1.669 -0.39", "Si7 2.419 0.134 -2.649 +0.02", "Si8 2.409 -2.673 0.173 +0.03", "Si9 -0.427 -2.610 -2.576 +0.14", "Si10 -3.169 0.108 2.939 -0.01", "Si11 -3.171 2.904 0.145 -0.02", "Si12 -0.382 2.917 2.953 -0.06", "Si13 3.694 1.487 -1.193 +0.06", "Si14 3.694 -1.226 1.527 +0.06", "Si15 2.353 2.882 0.168 -0.03", "Si16 2.355 0.135 2.921 -0.03", "Si17 -1.768 -1.212 -3.925 +0.07", "Si18 -1.767 -3.961 -1.177 +0.07", "Si19 0.964 -3.959 -3.923 +0.08"]}, "references": {"In_Si(-1)": "One In lies on a 4-fold site of Si, with 4 Si at 2.52 Å."}, "primitive_cell_Å": ["0.0000 2.7221 -2.7221", "-2.7221 -2.7221 0.0000", "0.0000 2.7221 2.7221"], "supercell_matrix": [[-3, -6, -3], [-3, 0, 3], [-3, 0, -3]], "nearest_image_Å": 16.3}, "run_times": ["r²SCAN relaxation in VASP, with core levels and a triplet's single point, 2 runs (216 to 217 atoms): 567 to 1,654 s each on 16 vCPUs (AMD EPYC, Intel Xeon).", "r²SCAN relaxation of the perfect cell in VASP, with core levels and Bader charges (216 atoms): 466 s on 16 vCPUs (AMD EPYC).", "r²SCAN single point in VASP, and its Bader charges in critic2 (216 atoms): 447 s on 16 vCPUs (Intel Xeon).", "r²SCAN single points without a core hole and with each, in VASP, from a semilocal warm-up, 3 runs (216 to 217 atoms): 488 to 3,375 s each on 16 vCPUs (AMD EPYC, Intel Xeon).", "HSE06 single point without a core hole, in VASP, from a semilocal warm-up, 3 runs (216 to 217 atoms): 958 to 1,316 s each on 16 vCPUs (AMD EPYC).", "HSE06 single point with a core hole, in VASP, from a semilocal warm-up, 5 runs (216 to 217 atoms): 870 to 1,441 s each on 16 vCPUs (AMD EPYC).", "PBEsol single points without a core hole and with each, in VASP, from a semilocal warm-up, 3 runs (216 to 217 atoms): 297 to 1,055 s each on 16 vCPUs (AMD EPYC, Intel Xeon).", "PBEsol single point without a core hole, in VASP, from a semilocal warm-up (216 atoms): 156 s on 16 vCPUs (AMD EPYC)."]}